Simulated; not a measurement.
{"title": "H₂O breaking the Ge–Ge chain bond of (*Ge)(*GeH)₂GeBr, on Ge(110), with one H on each top Ge atom", "sort": "cleavage of a chain bond", "process": "chemical etching, by neutral molecules or atoms in a vacuum, with no ions, light or solvent", "equation": "(*Ge)(*GeH)₂GeBr + H₂O(g) → (*Ge)(*GeH)GeBr(OH) + *GeH₂", "notation": "A star marks an atom that is bound to the rest of the solid, a dot a dangling bond, and (g) one molecule or atom in the gas.", "surface": "Ge(110), with one H on each top Ge atom. On the reacting Ge atom, Br took the place of H.", "molecules": ["H₂O, water"], "series": [{"series": "A molecule breaks one of a surface atom's bonds (the proton's relay: none; the surface: Ge(110), with one H on each top Ge atom; the site: 1; the bond: to *GeH (a chain bond); the atom's end groups: Br; the atom's bonds to the solid: 3)", "what_changes": "the etchant", "here": "H₂O"}, {"series": "A molecule breaks one of a surface atom's bonds (the etchant: H₂O; the proton's relay: none; the surface: Ge(110), with one H on each top Ge atom; the site: 1; the bond: to *GeH (a chain bond); the atom's bonds to the solid: 3)", "what_changes": "the atom's end groups", "here": "Br"}, {"series": "A molecule breaks one of a surface atom's bonds (the etchant: H₂O; the proton's relay: none; the atom's end groups: Br; the atom's bonds to the solid: 3; the kind of bond: one to the solid)", "what_changes": "the surface and its site", "here": "Ge(110), with one H on each top Ge atom; site 1; (*Ge)(*GeH)₂GeBr; bond to *GeH (a chain bond)"}], "method": {"slab": "The slab was cut from the bulk crystal, with 5 atomic layers and an H-capped back. The lowest layer and its H are held. For this record DFT relaxed all but the 24 held atoms of the slab's 84 (Ge₆₀H₂₃Br), in a periodic cell of 12.00 by 11.31 Å at 90° (1.36 nm²) that is 27.5 Å high. The cell's sides and the held atoms' places were set beforehand, with our DFT code, another plane-wave PAW code.", "dft": "Plane-wave PAW DFT in VASP 6.6.1, with a cutoff of 500 eV, a 2×2 mesh of k-points shifted from Γ by 0.5 and 0.5 of a step, Gaussian smearing of 0.01 eV and a dipole correction. Each gas is one molecule in a box, at the same cutoff. The PAW datasets are VASP's Br_GW, Ge_GW, Ge_d, H_GW and O_GW_new, whose projectors are applied in real space on slabs. Of an element's two, the one with the d shell as valence is for its atoms in the bonds that the search named, those that leave, those bound to N, O or F before the step, and a gas's. Structures were converged on r²SCAN+rVV10's own forces, to 0.03 eV/Å unless a doubt says otherwise, by our optimiser, in which a learned potential only chooses the next point. A few later relaxations took BFGS steps instead. Each energy is then a single point from a fresh start, with its total moment held at a whole number. Where a closed shell on a slab had orbitals that polarise easily, or a narrow gap, a start with opposed moments was tried too, and a triplet if that won, if the gap was narrow or, in r²SCAN+rVV10, if one atom had filled and empty levels close together. A molecule with a small gap was tried at other total moments. Other methods began from r²SCAN+rVV10's moments, and on a slab kept an open shell's total. The lowest state is given, and that search can miss a lower one. The values in HSE06-D3(BJ), rev-vdW-DF2 and RPBE are such single points on r²SCAN+rVV10's structures, and not those methods' own minima or saddles. RPBE has no dispersion term, so can put a state that dispersion binds, as it does a large adsorbed molecule, far too high. Short launches in RPBE start each run, seed its spins, and print the charges of r²SCAN+rVV10's orbitals, which they then hold still. Their energies and forces, of which VASP can warn, aren't used. HSE06's exact exchange is on VASP's coarser grid (PRECFOCK = Fast), which by an estimate puts about 1% of such cases off by 0.02 to 0.05 eV, or over 10% of a small value.", "search": "Paths were searched with the potential PET-MAD (PET-MAD-S 1.6, learned from r²SCAN without spin), with D3(BJ) added. From 2 choices of reacting atoms it relaxed 112 poses with the bonds half made, tried to climb from 5 of them to saddles, and drove the bonds from 10 other starts, and found 7 paths, repeats included. 3 of the lowest paths were then tried in DFT. The record gives one that runs downhill from the gas if there is one, and otherwise the lowest, preferring those without side reactions. Each saddle has a negative curvature in DFT, and was followed down on both sides. A lower path, or another reaction altogether, may exist. Any barrier between the gas and the path's start wasn't searched for in DFT. Beside those counts, a second search from 24 new starts, with another learned potential, offered DFT one further path. The path that is given came from it. The lowest product was also sought by a second search, from new starts.", "clusters": "A value “on a cluster” is the slab's in HSE06-D3(BJ), plus the named method's less HSE06-D3(BJ)'s on H15BrGe6O, which is cut from each structure around the reacting atoms, with H on its 10 cut bonds. A gas is its own cluster. Those runs are PySCF's, all-electron and scalar-relativistic (X2C), with density fitting and no counterpoise correction. The functionals are in x2c-TZVPPall with added diffuse functions, and the VV10 and rVV10 terms are evaluated on densities that were converged without them. Whatever the cluster leaves out, such as most of a molecule's binding by dispersion, stays the hybrid's. As a test of the cut, the change from r²SCAN+rVV10 to HSE06-D3(BJ) in the barrier differs by 0.01 eV between cluster and slab, or 0% of that value. In six steps of deposition, ωB97M-V's values on a cluster lay a mean 0.07 eV (6%) from its values on the whole slab in our DFT code, mostly binding more, and 0.19 eV (25%) for one adsorption.", "zero_point_terms": "They are harmonic, from the vibrations of 13 atoms at and around the reacting bonds, with all the others held. DFT's are from central differences of 0.03 Å, which soften the turning of an X–H, so that a free H₂'s or HF's reads up to about 200i cm⁻¹. "}, "known_errors": ["Where 17 saddles from the same search were set against experiments, mostly for small molecules on silicon and metals, r²SCAN+rVV10's energy from the gas was off by 0.38 eV on average (70% of their mean size), and too low in 16. Against seven measured activation energies of eliminations from silanes, halodisilanes and germanes in the gas, r²SCAN+rVV10 with zero-point terms was off by 0.18 eV on average (8%), and missed our mark on the changes between like reactions (0.28 eV off, or about 100% of their mean size). On those molecules ωB97M-V (7%) and CCSD(T) (5%) met our marks. The highest step of one atom's removal didn't predict the measured activation energies of eight whole etches of Si and SiO₂, and missed our mark. Three of those, all by halogens or their atoms, had a stage for which no path to a stable product was found, and the other five were off by 0.8 eV on average (about 80%). These checks, and any counts of repeated searches, are from calculations in our DFT code, another code. The quickest 26 of 28 steps that were searched afresh in both codes had the same sort of outcome, though in one a search found only a part of the path. Their r²SCAN+rVV10 barriers and other energies differed by a mean 0.018 eV (under 2%), and by at most 0.05 eV but for two reaction energies (0.13 and 0.28 eV), whose searches probably found different products. The other 2 weren't compared.", "In a random 44 steps with a whole barrier, a harder search from another seed moved that by a mean 0.04 eV (3%), and lowered no highest saddle by over 0.05 eV, but in two it found only a barrier 0.3 or 0.5 eV (5 or 48%) higher. Of eight with a partial or stray path, it lowered one by 1.05 eV (75% of those barriers' mean). Of 11 with no barrier, it gave a saddle in one. ", "Energies are electronic ones, extrapolated to no smearing, with no zero-point, thermal or entropy terms and no spin–orbit coupling. They hold for this slab and coverage, and the slab's size wasn't varied for this case."], "reacting_bonds": {"mechanism_searched": "The reacting Ge atom gains OH, and the Ge atom from which it parts gains H.", "site_and_mechanism": "directly", "bonds_to_form": ["Ge49–O85", "Ge57–H86"], "bonds_to_break": ["O85–H86", "Ge49–Ge57"]}, "outcome": "One saddle was found on the path.", "values": [{"quantity": "barrier"}, {"quantity": "saddle's energy from the gas"}, {"quantity": "reverse barrier"}, {"quantity": "adsorption energy", "definition": "The energy of the adsorbed complex less that of the reactants apart. It's negative where the gas binds, before it reacts. Only places near the reacting sites were searched.", "eV": {"r²SCAN+rVV10": -0.23, "HSE06-D3(BJ)": -0.21, "rev-vdW-DF2": -0.22, "RPBE": -0.04, "ωB97M-V on a cluster": -0.21}, "agreement": "The slab's 3 methods with dispersion agree on the sign, and span 0.02 eV, or 9% of r²SCAN+rVV10's value. RPBE, without dispersion, has the same sign as r²SCAN+rVV10.", "zero_point_term_to_add_eV": {"r²SCAN+rVV10": 0.04}}, {"quantity": "reaction energy", "definition": "The energy of the path's end less that of the reactants apart. It's negative where the step releases energy. The product is the minimum in which this path ends, and may not be the lowest.", "eV": {"r²SCAN+rVV10": 1.28, "HSE06-D3(BJ)": 1.43, "rev-vdW-DF2": 1.3, "RPBE": 1.87, "ωB97M-V on a cluster": 1.28}, "agreement": "The slab's 3 methods with dispersion agree on the sign, and span 0.15 eV, or 12% of r²SCAN+rVV10's value. RPBE, without dispersion, has the same sign as r²SCAN+rVV10.", "zero_point_term_to_add_eV": {"r²SCAN+rVV10": 0.01}}, {"quantity": "reaction energy to the lowest product found", "definition": "The same equation's energy, to the lowest product found, which was built from another form of it by exchanging the places of unlike groups on one or two atoms, and relaxed by DFT. No path to that product was calculated. This case's series take this value. Its route or site: directly. In it Ge49 is bonded to O85, Br84, Ge55 and Ge45; Ge57 is bonded to H86, H80, Ge40 and Ge51; O85 is bonded to H87 and Ge49; H86 is bonded to Ge57.", "eV": {"r²SCAN+rVV10": 1.16, "HSE06-D3(BJ)": 1.31, "rev-vdW-DF2": 1.2, "RPBE": 1.77}, "agreement": "The slab's 3 methods with dispersion agree on the sign, and span 0.15 eV, or 13% of r²SCAN+rVV10's value. RPBE, without dispersion, has the same sign as r²SCAN+rVV10."}], "states": {"about": "All of these are r²SCAN+rVV10's, unless a key names another method. An atom's number is its place in the cell, and a bonded neighbour is any atom within about 1.3 times the sum of the covalent radii, which at a saddle can be a mere contact. Energies count from the surface before the step, with any arriving gas far away. An imaginary wavenumber is from DFT's curvature along a direction that the optimiser's model gave, so its size is roughly a lower limit. Stiff vibrations are the harmonic ones above 1300 cm⁻¹, of the atoms around the reacting bonds alone. A slab's gap and edges are those of the whole thin slab at its k-points, surface states and underside included, so they aren't the material's own. Those points omit Γ, so they can overstate even the slab's gap, and serve only to compare states. Where a molecule has no bound empty level, its LUMO is a state of its box. The dipole is the whole cell's, and is positive where its positive end is on top. Bader's charges are left out where their basins were doubtful, and on a slab with covalent bonds between like atoms, where their signs can mislead. Hirshfeld's are on another scale, and are usually several times smaller. ", "in_order": [{"state": "the surface before the step", "is": "a minimum", "lengths_Å": {"Ge49–Ge57": 2.43}, "stiff_vibrations_per_cm": [2051, 2054, 2075], "bonded_neighbours_Å": {"Ge49": "Br84 2.36, Ge57 2.43, Ge55 2.43, Ge45 2.45", "Ge57": "H80 1.54, Ge51 2.43, Ge49 2.43, Ge40 2.44"}, "hirshfeld_charges_e": {"Ge49": 0.09, "Ge57": 0.05}, "gap_eV": {"r²SCAN+rVV10": 2.11, "HSE06-D3(BJ)": 2.46}, "band_edges_from_the_vacuum_eV": {"r²SCAN+rVV10": {"highest_filled": -5.2, "lowest_empty": -3.09}, "HSE06-D3(BJ)": {"highest_filled": -5.37, "lowest_empty": -2.92}}, "dipole_e_Å": -0.19}, {"state": "the arriving gas", "is": "a molecule of H₂O", "lengths_Å": {"O85–H86": 0.96}, "stiff_vibrations_per_cm": [1629, 3778, 3882], "bonded_neighbours_Å": {"O85": "H86 0.96, H87 0.96", "H86": "O85 0.96"}, "hirshfeld_charges_e": {"O85": -0.31, "H86": 0.15}, "homo_lumo_gap_eV": {"r²SCAN+rVV10": 7.19, "HSE06-D3(BJ)": 7.95}}, {"state": "the adsorbed complex", "is": "a minimum off the path, the lowest that was found with the gas whole, which may lie at another site", "energy_eV": -0.23, "lengths_Å": {"O85–H86": 0.96, "H87–Br84": 2.54, "O85–Ge51": 3.5}, "stiff_vibrations_per_cm": [1637, 2049, 2072, 2107, 3676, 3838], "bonded_neighbours_Å": {"Ge51": "H74 1.54, Ge57 2.43, Ge59 2.43, Ge47 2.44", "Br84": "Ge49 2.39", "O85": "H86 0.96, H87 0.97", "H86": "O85 0.96", "H87": "O85 0.97"}, "hirshfeld_charges_e": {"Ge51": 0.07, "Br84": -0.09, "O85": -0.3, "H86": 0.15, "H87": 0.1}, "gap_eV": {"r²SCAN+rVV10": 2.08, "HSE06-D3(BJ)": 2.43}, "dipole_e_Å": -0.04}, {"state": "the path's start", "is": "a minimum", "energy_eV": -0.19, "lengths_Å": {"Ge49–O85": 5.07, "Ge57–H86": 5.41, "O85–H86": 0.96, "Ge49–Ge57": 2.43}}, {"state": "the saddle", "is": "a saddle", "energy_eV": 2.34, "lengths_Å": {"Ge49–O85": 1.93, "Ge57–H86": 1.77, "O85–H86": 1.18, "Ge49–Ge57": 3.56}, "angles_deg": {"H86–O85–Ge49": 96, "Ge57–Ge49–O85": 54, "O85–H86–Ge57": 154, "Ge49–Ge57–H86": 36}, "imaginary_wavenumber_per_cm": 667, "stiff_vibrations_per_cm": [1315, 2029, 2050, 2061, 3625], "bonded_neighbours_Å": {"Ge49": "O85 1.93, Br84 2.41, Ge55 2.44, Ge45 2.51", "Ge57": "H80 1.55, H86 1.77, Ge40 2.42, Ge51 2.46", "O85": "H87 0.97, H86 1.18, Ge49 1.93", "H86": "O85 1.18, Ge57 1.77"}, "hirshfeld_charges_e": {"Ge49": 0.25, "Ge57": -0.02, "O85": -0.19, "H86": 0.03}, "gap_eV": {"r²SCAN+rVV10": 1.53, "HSE06-D3(BJ)": 1.92}, "dipole_e_Å": -0.01}, {"state": "the path's end", "is": "a minimum", "energy_eV": 1.28, "lengths_Å": {"Ge49–O85": 1.8, "Ge57–H86": 1.53, "O85–H86": 2.56, "Ge49–Ge57": 3.68}, "stiff_vibrations_per_cm": [2053, 2069, 2074, 2092, 3739], "bonded_neighbours_Å": {"Ge49": "O85 1.80, Br84 2.39, Ge45 2.45, Ge55 2.46", "Ge57": "H86 1.53, H80 1.54, Ge51 2.43, Ge40 2.43", "O85": "H87 0.97, Ge49 1.80", "H86": "Ge57 1.53"}, "hirshfeld_charges_e": {"Ge49": 0.25, "Ge57": 0.11, "O85": -0.27, "H86": -0.07}, "gap_eV": {"r²SCAN+rVV10": 1.87, "HSE06-D3(BJ)": 2.25}, "dipole_e_Å": -0.12}]}, "structures": {"about": "Positions in Å of the reacting groups and the atoms that hold them, with the vacuum along +z. The minima and saddles are r²SCAN+rVV10's. The slab is periodic in its plane, so two bonded atoms may be printed a cell apart.", "the path's start": "Ge40 8.00 4.25 13.22; Ge45 6.00 -0.03 13.23; Ge49 6.00 1.51 15.13; Ge51 10.01 1.41 15.22; Ge55 3.97 2.84 15.20; Ge57 8.04 2.84 15.20; H80 7.99 3.72 16.47; Br84 5.94 0.25 17.15; O85 9.01 -0.49 18.68; H86 8.88 -0.22 19.59; H87 8.21 -0.20 18.23", "the saddle": "Ge40 8.06 4.26 13.23; Ge45 5.95 -0.13 13.32; Ge49 5.48 1.01 15.51; Ge51 10.01 1.58 15.17; Ge55 3.95 2.90 15.27; Ge57 8.23 3.26 15.43; H80 9.06 4.36 16.13; Br84 4.42 0.07 17.46; O85 7.07 0.89 16.59; H86 7.44 2.00 16.39; H87 6.79 0.73 17.50", "the path's end": "Ge40 8.05 4.29 13.23; Ge45 5.90 -0.16 13.21; Ge49 5.68 0.97 15.37; Ge51 10.06 1.53 15.26; Ge55 4.10 2.85 15.24; Ge57 8.48 3.36 15.43; H80 9.27 4.49 16.12; Br84 4.85 0.13 17.45; O85 7.40 0.71 15.86; H86 7.21 3.23 16.28; H87 7.49 0.78 16.82"}, "run_times": ["search for the step's paths with the learned potential PET-MAD and D3(BJ) (87 atoms): 2,132 s on 16 vCPUs (AMD EPYC).", "starts for a second search with the learned potential PET-MAD and D3(BJ) (87 atoms): 264 s on 8 vCPUs (AMD EPYC).", "searches for saddles and their ends with a learned potential, and not DFT (87 atoms): 31 s on one shared H100.", "single points on a second search's paths with the learned potential PET-MAD and D3(BJ) (87 atoms): 36 s on 4 vCPUs (AMD EPYC).", "search for the lowest product with the learned potential PET-MAD and D3(BJ) (87 atoms): 205 s on 16 vCPUs (Intel Xeon).", "first guesses at the step's saddles with the learned potential PET-MAD and D3(BJ) (87 atoms): 186 s on 16 vCPUs (Intel Xeon).", "relaxations with a learned potential, and not DFT (87 atoms): 51 s on one shared H100.", "checks of the proposed structures with the learned potential PET-MAD and D3(BJ) (87 atoms): 26 s on 8 vCPUs (Intel Xeon).", "single points of a molecule or a capped cluster in HSE06-D3(BJ), ωB97M-V, r²SCAN+rVV10, in a triple-zeta basis, in PySCF, 4 runs (20 to 23 atoms): 127 to 225 s each on 16 vCPUs (AMD EPYC, Intel Xeon).", "single points of a molecule or a capped cluster in HSE06-D3(BJ), ωB97M-V, r²SCAN+rVV10, in a triple-zeta basis, in PySCF (3 atoms): 12 s on 8 vCPUs (AMD EPYC)."]}